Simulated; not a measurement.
{"formula": "TbOsB2", "space_group": "Pnma", "property": "electric field gradients and quadrupole couplings", "method": {"name": "r²SCAN", "program": "our DFT code", "known_error": "These runs use's own PAW data, which differ from the ground state's."}, "notes": ["The gradients are for atoms at rest. Vzz is the tensor's principal value of largest size. A coupling is the size of eQVzz/h, for the isotope's tabulated quadrupole moment Q (Stone, IAEA, INDC(NDS)-0833, 2021).", "Spin–orbit coupling is left out, which can move the gradients at and beside Os. In our tests it moved some heavy elements' by next to nothing, and Bi's in Bi₂Se₃ by over half.", "We haven't compared a gradient at Os with measurement, so the known error doesn't cover it.", "In our tests on five metals of lanthanides with 4f in the core, each relaxed in both codes, our DFT code's and VASP's gradients at atoms other than the lanthanide and Pt differed by up to a quarter, and small ones and their asymmetries by more.", "Any hyperfine field from the 4f moments of Tb is left out.", "The remaining notes are on the crystal's structure and ground state.", "Tb is calculated as trivalent, with its 4f electrons held in the core, so their moment and levels are left out. Its PAW file is pslibrary's, regenerated with an added f projector that was set by agreement with VASP.", "The ground state's values with spin–orbit coupling are our DFT code's without it, plus the changes that VASP finds in r²SCAN, since our DFT code can't add it with our PAW files that hold 4f electrons in the core."], "caution": "Some of these results are doubtful; see the notes after them.", "values": {"sites": {"Tb": {"Vzz_1e21_V_per_m2": null}, "Os": {"Vzz_1e21_V_per_m2": 16.4, "asymmetry": 0.75, "Vzz_axis": "at 52° to its shortest bond (to B)", "isotope": "189Os", "quadrupole_coupling_size_MHz": 340, "highest_NQR_line_MHz": 185}, "B": {"Vzz_1e21_V_per_m2": 0.31, "asymmetry": 0.99, "isotope": "11B", "quadrupole_coupling_size_MHz": 0.303, "highest_NQR_line_MHz": 0.175}}}, "structure": {"cell": {"a": 5.893, "b": 5.315, "c": 6.384}, "sites": [["Tb", "4c", 0.009, 0.25, 0.164], ["Os", "4c", 0.1771, 0.25, 0.6806], ["B", "8d", 0.136, 0.5825, 0.459]], "relaxed_in": "r²SCAN", "starting_structure": "a calculated one from the Materials Project"}, "ground_state": {"method": "r²SCAN", "program": "our DFT code", "energy_above_hull_meV_per_atom": 0, "magnetic_order_without_4f_moments": "none"}, "notes_on_the_results": {"notes": ["In 10²¹ V/m², Vzz comes out as +6.97 (asymmetry 0.09) at Tb. That isn't given as a value, since the 4f electrons are frozen as a round shell, which leaves out their own gradient.", "By Löwdin's projections in our DFT code, Os's d orbitals hold 6.80 electrons, and dxy + dx²−y² − (dxz + dyz)/2 − dz² is −0.23, with z along the axis of Vzz. These counts move charge from anions to cations, so they compare only between sites with like neighbours, and to about 0.03 electron. A positive imbalance makes Vzz more positive, but uneven p orbitals, which aren't counted, often outweigh it.", "At B, a coarser mesh of k-points may change the gradient by up to a quarter, or by 0.04 × 10²¹ V/m² where it is small.", "Where the asymmetry is near 1, Vzz's sign and axis say little."]}, "run_times": {"this_property": ["Our DFT code, r²SCAN single point with electric field gradients (16 atoms, 960 k-points): 2.2 min on 4 vCPUs (Intel Xeon).", "Our DFT code, r²SCAN single point with electric field gradients on a coarser k-mesh as a check (16 atoms, 448 k-points): 64 s on 4 vCPUs (Intel Xeon).", "Our DFT code, r²SCAN single point (16 atoms, 448 k-points): 13 s on 16 vCPUs (AMD EPYC).", "Together these used 16 vCPU-minutes."]}}